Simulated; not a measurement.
{"formula": "Cu2MgSnS4", "space_group": "I-42m", "property": "point defect", "of": {"defect": "Zn on Cu's site"}, "method": {"name": "HSE06 supercell at one k-point, with the atoms held where r²SCAN left them after a search in PBEsol, and corrected for its size", "program": "VASP 6.6.1, with our DFT code for the band gap and the permittivities, and pydefect 0.10.1 for the correction"}, "notes": ["Charges from +1 to −1 were calculated, in a supercell of 48 atoms whose images lie 10.3 Å apart. There, at one mean-value k-point, away from Γ, VASP relaxed ten defect structures with PBEsol, and then, with r²SCAN, the best at each charge that the defect held. A relaxation stops, often at its first step in the second functional, once it is predicted to gain under 4 meV more in the first or 8 meV in the second, and that gain is counted. One that runs out of steps may have up to 50 meV left. The size correction (after Kumagai and Oba) uses a static permittivity of 9.9 to 10.2 by axis.", "Only the nearest neighbours are listed, so longer bonds may be left out.", "The remaining notes are on the crystal's structure and ground state.", "r²SCAN puts Cu's and Ag's filled d levels too high, so such a compound's gap is typically 0.6 to 1.1 eV too narrow, and can close."], "caution": "Some of these results are doubtful; see the notes after them.", "values": {"host_band_gap_eV": 1.48, "stable_charges": [1, 0], "further_charges_may_be_stable": true, "transition_levels": [{"charges": "+1/0", "above_valence_band_eV": null, "below_conduction_band_eV": null}]}, "structure": {"cell": {"a": 5.523, "c": 10.813}, "sites": [["Cu", "4d", 0, 0.5, 0.25], ["Mg", "2a", 0, 0, 0], ["Sn", "2b", 0, 0, 0.5], ["S", "8i", 0.2484, 0.2484, 0.3641]], "relaxed_in": "r²SCAN", "starting_structure": "a calculated one, made by putting other elements into a structure from the Materials Project or the Crystallography Open Database and relaxing it with the learned potential PET-OMat"}, "ground_state": {"method": "r²SCAN", "program": "our DFT code", "energy_above_hull_meV_per_atom": 19, "magnetic_order": "none"}, "notes_on_the_results": {"notes": ["VASP then ran HSE06 on two of the defect's structures and on the perfect cell, with the atoms held. Those are the states that were stable in r²SCAN or might become so, and the hybrid hasn't tested any other charge. The valence-band top is the perfect cell's highest level, moved by r²SCAN's step from its k-point to the true top, and the gap of 1.5 eV is HSE06's by our DFT code. These values leave out spin–orbit coupling, which narrows the ground state's gap by 0.03 eV.", "As the Fermi level rises through the gap, the defect's charge goes from +1 to 0. (+1/0) isn't settled: at a charge of 0, the search for a trapped electron found only one that has at most a quarter of its orbital on any one atom, and whose depth this method can't give. It isn't known whether the defect can turn negative.", "Counting from the valence-band top, the study from r²SCAN's energies, in the same gap, has (+1/0) not settled.", "At a charge of +1, it has 4 S at 2.36 Å, where Cu had 4 S at 2.31 Å.", "At a charge of −1 the extra electrons spread widely from each of the search's usual starting structures that settled in PBEsol, whose conduction band lies too low. So three distorted starting structures were relaxed again at a k-point where that band lies 0.28 eV higher. None gave a settled structure with those electrons localised in the gap. A DX centre isn't ruled out.", "These further numbers aren't settled. By HSE06's own states, at +1 and 0, (+1/0) lies 0.35 eV inside the conduction band. The energy of an electron in a wide orbital depends on the cell. At its one k-point, the perfect crystal's lowest empty level lies 0.76 eV above the conduction-band bottom, and the electron gains up to 0.13 eV by exchange with itself."], "on_the_method": {"known_error": "Twenty donors' levels were 0.13 eV from measured ones on average, but the eight deeper than 0.1 eV were 0.3 off and the worst 1.2."}}, "run_times": {"this_property": ["Our DFT code, HSE06 single point with band energies (8 atoms, 5×5×5 k-mesh, bands at 1 k-point): 47 s on 16 vCPUs (AMD EPYC).", "Our DFT code, r²SCAN single point with band energies (8 atoms, 147 k-points, bands at 4 k-points): 9 s on 4 vCPUs (AMD EPYC).", "Our DFT code, r²SCAN DFPT Γ-point phonons, permittivity and Born charges with their ground state (8 atoms, 245 k-points, 980-point k-mesh for the density and further k-points of its own for the field's response): 80 s on 16 vCPUs (AMD EPYC).", "pydefect, finite-size charge corrections, 13 runs: 2 to 3 s each on 4 vCPUs (Intel Xeon), summing to 27 s.", "Its runs, timed or not, include those on the perfect crystal, and the semilocal search for the defect's structures."]}}